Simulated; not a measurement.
{"material": "amorphous SiO₂/largely crystalline HfO₂ with an oxide layer of 50% Mg and 50% V, at 3.6×10¹⁴ cations/cm²", "family": "thinner and thicker dipole layers between amorphous silica and largely crystalline hafnia", "design": {"dopant": "V", "codopant": "Mg", "share": 50, "cations": 4}, "added_cations_1e14_per_cm2": {"Mg": 1.81, "V": 1.81}, "method": "Learned potentials made this structure. NEP89 quenched the two films, and PET-MAD relaxed them, and then, with every mass set to 25 u, melted the middle of the stack at 5000 K, held it at 3200 K for 4.5 ps, cooled it to 1400 K in 9 ps and then to 100 K, and relaxed it. r²SCAN at 500 eV (PAW, Γ point, dipole correction) then relaxed it for up to 12 steps, towards 0.12 eV/Å. Atoms tagged 0 stayed where the potentials put them, and those tagged 2 moved as one body. The undoped stacks' and crystalline oxides' values were calculated beforehand in the DFT code, with the same PAW files. A threshold shift is the vacuum step of a blank, which is the same stack with a layer of HfO₂, less this stack's. The blank's layer has as many cations as this one. What HSE06 adds to the blank is taken from a blank with eight. No cell was tested for whether bonds still join the silica to the hafnia.", "check_against_measurements": "At this dose the method failed its check. With La, Al and Y, mean shifts from the blank were 0.165 V off, where predicting no shift gives 0.166, though the three came out in the measured order. From the stack with no layer, which wasn't the check's zero, they were 0.05 V off. The measured values were interpolated or scaled from other doses, and the other elements and quantities are unchecked at this one. Measured with Mg alone, in other stacks: −0.2 V (Ritzenthaler et al., ICICDT 2015) and −0.5 V (Sato et al., VLSI Symposium 2008), both at unknown doses. No measured shift was compared for V.", "limits": "There is no silicon channel, gate metal or fixed charge, and the layer was put at the interface by hand. The potentials have no explicit long-range electrostatics. PET-MAD's energies favour large dipoles more than r²SCAN's do, so it probably exaggerates differences between layers. The slab's free faces can set its gap. The melt's height is fixed by an assumed volume for each oxide, which the added thickness mostly repeats.", "note": "This is one small glass. Its step scatters from glass to glass by 0.6 to 1.2 V, depending on the layer, so only the mean of many is a prediction. A state's shares are as the DFT code divides it among the atoms, and another division would give other shares.", "zero_of_the_shifts": "The blank only adds HfO₂ to HfO₂, which should shift nothing, yet its vacuum step lies 0.21 ± 0.05 V from that of the stack with no layer, for an unknown cause. So the zero of these shifts is unsure by about that much, and those from the blank were mostly more negative than the measured ones. This layer's mean shift is negative from the blank and positive from the stack with no layer, so the calculation doesn't show which way it moves a threshold.", "threshold_shift_of_all_cells_V": {"mean": -0.188, "standard_error": 0.069, "cells": 125, "mean_from_the_stack_with_no_layer": 0.022}, "r2SCAN": {"vacuum_step_hafnia_less_silica_eV": -0.268, "slab_gap_eV": 2.344, "highest_filled_state_shares": {"O": 0.94, "Si": 0.0, "Hf": 0.05, "Mg": 0.0, "V": 0.0}, "lowest_empty_state_shares": {"O": 0.24, "Si": 0.0, "Hf": 0.04, "Mg": 0.01, "V": 0.71}, "threshold_shift_V": -0.72, "largest_force_left_eV_per_angstrom": 0.107, "dopants": {"Mg": {"effective_coordination_number": 3.53, "oxygen_bond_angstrom": 1.972, "share_of_its_oxygens_on_Si": 0.62, "share_of_its_oxygens_on_Hf": 0.88}, "V": {"effective_coordination_number": 4.24, "oxygen_bond_angstrom": 1.759, "share_of_its_oxygens_on_Si": 0.0, "share_of_its_oxygens_on_Hf": 1.0}}, "Si_O_Si_bridges": 43, "oxygens_on_one_Si": 10, "O_O_bonds": 0}, "structure_from_the_learned_potentials": {"cell_angstrom": [10.5, 10.5, 28.0], "elements": "O O O O O O Si O O O O Si O Si O O O O O O Si Si O O O Si O O Si Si O O Si O O O Si Si O O O Si O Si O Si O O O O O Si Si Si O O Si Si O Si O Si O Si O O O Si O O O Si O O O Hf O O O Hf Hf Hf O O O Hf Hf O O O O O O O O O O O Hf O O Hf O Hf O Hf O O Hf Hf O O Hf O O Hf Hf Hf O O O O O Hf Hf Hf O O O O O O Hf O O O Hf Hf O O Hf Hf O O Mg O O O O Mg O V V O O", "tags": "10001101011011010100010001101011110100110100101110011000110110110010001012112222121121221212222111111221211221212112211222212111121221121112221211111111111", "positions_angstrom": [[0.922, 7.723, 12.72], [0.661, 9.747, 8.27], [6.392, 0.08, 6.005], [7.056, 6.276, 7.895], [8.066, 0.791, 12.298], [6.612, 4.588, 9.874], [3.548, 4.322, 8.517], [1.762, 1.892, 16.728], [1.014, 5.761, 5.647], [1.709, 9.045, 10.572], [4.153, 9.373, 13.242], [2.032, 4.522, 5.946], [3.158, 6.92, 11.606], [6.464, 9.588, 10.028], [0.21, 8.219, 6.152], [9.006, 2.237, 9.636], [8.786, 9.761, 6.995], [3.54, 5.302, 9.766], [6.623, 9.384, 8.42], [3.448, 2.837, 9.164], [7.683, 5.137, 8.826], [5.239, 8.439, 12.506], [4.848, 4.446, 7.548], [6.923, 8.059, 6.07], [3.56, 4.6, 5.294], [10.458, 5.601, 9.448], [5.09, 4.916, 11.867], [0.083, 6.417, 8.059], [1.549, 10.275, 9.514], [8.781, 2.547, 8.02], [5.372, 7.056, 13.306], [2.495, 4.366, 12.119], [1.985, 1.512, 15.121], [4.736, 5.87, 16.401], [0.452, 0.403, 5.892], [0.258, 2.814, 11.844], [10.4, 6.648, 6.448], [6.131, 1.59, 6.573], [0.426, 4.027, 9.586], [9.23, 8.874, 12.969], [1.228, 3.154, 5.497], [1.17, 3.728, 12.863], [7.602, 1.926, 7.132], [0.953, 1.858, 6.458], [0.761, 6.48, 10.546], [5.069, 4.354, 5.941], [8.882, 5.736, 9.777], [5.384, 8.64, 10.858], [7.07, 3.091, 11.88], [2.431, 1.623, 7.068], [10.278, 2.245, 7.512], [0.029, 2.558, 10.26], [6.671, 1.51, 11.775], [3.51, 1.493, 8.26], [5.62, 2.829, 5.621], [5.017, 1.381, 7.726], [8.041, 9.656, 12.307], [6.686, 4.665, 11.52], [8.871, 6.285, 5.962], [3.592, 5.338, 11.393], [0.889, 1.184, 10.016], [7.275, 6.494, 6.303], [7.815, 5.612, 12.167], [1.684, 7.59, 11.326], [2.263, 4.556, 7.558], [8.531, 4.134, 7.888], [6.187, 0.687, 10.447], [10.399, 9.663, 6.825], [6.222, 5.468, 5.548], [3.064, 0.186, 9.069], [0.885, 0.294, 14.995], [7.186, 9.444, 6.884], [7.075, 0.876, 15.13], [3.968, 10.288, 22.693], [4.196, 9.137, 18.62], [9.257, 7.917, 18.687], [9.204, 2.641, 20.692], [7.464, 7.847, 22.648], [7.47, 10.29, 22.696], [5.715, 3.888, 22.276], [5.766, 3.027, 18.664], [7.466, 1.23, 21.171], [0.296, 3.948, 18.632], [5.459, 9.751, 16.366], [3.965, 2.595, 22.643], [7.308, 0.424, 17.148], [3.97, 6.475, 21.17], [9.217, 0.111, 20.882], [3.742, 1.488, 18.998], [3.964, 5.038, 22.701], [6.61, 9.296, 13.082], [2.21, 2.634, 20.691], [0.47, 5.034, 22.706], [9.212, 7.888, 20.69], [5.719, 0.112, 20.879], [7.464, 3.958, 18.284], [6.891, 7.423, 16.441], [5.628, 1.651, 17.229], [2.061, 3.05, 18.511], [7.457, 6.805, 19.106], [6.47, 4.304, 14.718], [5.719, 9.14, 22.268], [5.713, 2.638, 20.688], [5.262, 0.06, 14.466], [7.465, 5.039, 22.705], [9.125, 2.907, 18.616], [3.546, 0.952, 15.19], [0.46, 2.592, 22.646], [9.214, 3.889, 22.28], [3.964, 0.23, 17.444], [5.718, 5.359, 20.886], [7.445, 1.48, 19.05], [7.467, 6.478, 21.176], [3.984, 6.651, 18.994], [2.179, 9.821, 17.231], [2.22, 9.137, 22.269], [0.471, 6.472, 21.173], [6.139, 6.144, 14.917], [1.705, 2.717, 14.058], [2.226, 7.884, 20.684], [7.459, 2.596, 22.649], [3.974, 7.845, 22.641], [9.218, 5.362, 20.894], [2.145, 8.221, 18.604], [3.966, 1.226, 21.168], [9.559, 6.544, 13.094], [0.488, 6.904, 19.129], [8.09, 6.627, 14.467], [0.541, 1.427, 18.966], [0.475, 7.843, 22.64], [5.61, 1.479, 13.008], [2.218, 5.356, 20.883], [9.218, 9.141, 22.274], [2.344, 4.46, 16.981], [0.239, 9.317, 18.643], [0.468, 10.284, 22.699], [5.936, 7.909, 18.352], [0.334, 0.278, 17.274], [9.128, 1.486, 17.075], [2.215, 0.108, 20.88], [0.466, 1.224, 21.173], [2.216, 3.888, 22.276], [7.327, 9.323, 18.46], [5.719, 7.887, 20.684], [6.93, 2.589, 14.219], [0.168, 4.921, 13.33], [9.078, 9.221, 16.596], [7.882, 9.206, 10.742], [2.391, 7.01, 17.081], [0.432, 9.153, 13.986], [9.312, 6.585, 17.114], [8.807, 7.574, 15.902], [3.434, 5.657, 17.467], [4.031, 4.074, 18.624], [10.241, 7.51, 14.881]]}, "structure_after_r2SCAN": {"cell_angstrom": [10.5, 10.5, 28.0], "elements": "O O O O O O Si O O O O Si O Si O O O O O O Si Si O O O Si O O Si Si O O Si O O O Si Si O O O Si O Si O Si O O O O O Si Si Si O O Si Si O Si O Si O Si O O O Si O O O Si O O O Hf O O O Hf Hf Hf O O O Hf Hf O O O O O O O O O O O Hf O O Hf O Hf O Hf O O Hf Hf O O Hf O O Hf Hf Hf O O O O O Hf Hf Hf O O O O O O Hf O O O Hf Hf O O Hf Hf O O Mg O O O O Mg O V V O O", "tags": "10001101011011010100010001101011110100110100101110011000110110110010001012112222121121221212222111111221211221212112211222212111121221121112221211111111111", "positions_angstrom": [[0.678, 7.84, 12.683], [0.661, 9.747, 8.27], [6.392, 0.08, 6.005], [7.056, 6.276, 7.895], [7.793, 0.874, 12.322], [6.56, 4.594, 9.828], [3.548, 4.322, 8.517], [1.389, 2.038, 16.638], [1.014, 5.761, 5.647], [1.627, 9.111, 10.592], [3.846, 9.44, 13.099], [2.032, 4.522, 5.946], [3.002, 6.986, 11.598], [6.335, 9.644, 9.997], [0.21, 8.219, 6.152], [8.978, 2.237, 9.626], [8.786, 9.761, 6.995], [3.449, 5.348, 9.728], [6.623, 9.384, 8.42], [3.448, 2.837, 9.164], [7.683, 5.137, 8.826], [4.98, 8.53, 12.406], [4.848, 4.446, 7.548], [6.923, 8.059, 6.07], [3.56, 4.6, 5.294], [10.433, 5.618, 9.45], [4.932, 4.966, 11.801], [0.083, 6.417, 8.059], [1.533, 10.311, 9.514], [8.781, 2.547, 8.02], [5.115, 7.14, 13.181], [2.321, 4.453, 12.073], [1.582, 1.653, 15.035], [4.22, 6.104, 16.228], [0.452, 0.403, 5.892], [0.119, 2.87, 11.815], [10.4, 6.648, 6.448], [6.131, 1.59, 6.573], [0.407, 4.048, 9.561], [8.956, 8.977, 13.029], [1.228, 3.154, 5.497], [0.964, 3.871, 12.806], [7.602, 1.926, 7.132], [0.953, 1.858, 6.458], [0.698, 6.532, 10.524], [5.069, 4.354, 5.941], [8.859, 5.739, 9.783], [5.197, 8.724, 10.766], [6.858, 3.153, 11.891], [2.431, 1.623, 7.068], [10.278, 2.245, 7.512], [-0.008, 2.587, 10.237], [6.425, 1.578, 11.73], [3.51, 1.493, 8.26], [5.62, 2.829, 5.621], [5.017, 1.381, 7.726], [7.778, 9.747, 12.344], [6.527, 4.723, 11.472], [8.871, 6.285, 5.962], [3.435, 5.409, 11.358], [0.884, 1.234, 9.993], [7.275, 6.494, 6.303], [7.633, 5.693, 12.092], [1.53, 7.665, 11.346], [2.263, 4.556, 7.558], [8.531, 4.134, 7.888], [6.046, 0.751, 10.365], [10.399, 9.663, 6.825], [6.222, 5.468, 5.548], [3.064, 0.186, 9.069], [0.441, 0.491, 14.883], [7.186, 9.444, 6.884], [6.615, 1.022, 15.033], [3.391, 10.568, 22.537], [3.663, 9.393, 18.499], [8.716, 8.157, 18.531], [8.627, 2.921, 20.535], [6.887, 8.127, 22.491], [6.893, 10.57, 22.539], [5.138, 4.169, 22.119], [5.202, 3.267, 18.498], [6.89, 1.51, 21.014], [-0.246, 4.178, 18.42], [4.97, 9.926, 16.295], [3.388, 2.875, 22.486], [6.775, 0.666, 17.049], [3.393, 6.755, 21.013], [8.64, 0.391, 20.725], [3.207, 1.749, 18.852], [3.388, 5.318, 22.545], [6.313, 9.398, 13.044], [1.633, 2.915, 20.534], [-0.107, 5.314, 22.549], [8.635, 8.169, 20.534], [5.142, 0.392, 20.722], [6.901, 4.192, 18.108], [6.437, 7.636, 16.279], [5.079, 1.874, 17.065], [1.535, 3.303, 18.369], [6.888, 7.07, 18.944], [6.12, 4.43, 14.703], [5.143, 9.42, 22.111], [5.136, 2.918, 20.531], [4.849, 0.17, 14.363], [6.888, 5.319, 22.549], [8.576, 3.162, 18.453], [3.113, 1.042, 15.05], [-0.117, 2.872, 22.49], [8.637, 4.169, 22.124], [3.421, 0.461, 17.315], [5.142, 5.639, 20.729], [6.875, 1.744, 18.896], [6.89, 6.758, 21.019], [3.349, 6.906, 18.812], [1.648, 9.996, 17.09], [1.644, 9.417, 22.112], [-0.106, 6.752, 21.016], [5.759, 6.269, 14.852], [1.431, 2.914, 14.044], [1.649, 8.164, 20.527], [6.883, 2.876, 22.492], [3.397, 8.125, 22.485], [8.641, 5.642, 20.737], [1.616, 8.41, 18.438], [3.39, 1.506, 21.012], [9.299, 6.668, 13.083], [-0.058, 7.145, 18.964], [7.725, 6.742, 14.356], [0.006, 1.69, 18.82], [-0.102, 8.123, 22.483], [5.265, 1.555, 12.864], [1.642, 5.637, 20.726], [8.641, 9.421, 22.117], [1.833, 4.662, 16.776], [-0.305, 9.572, 18.534], [-0.109, 10.564, 22.542], [5.402, 8.185, 18.167], [-0.174, 0.502, 17.178], [8.608, 1.689, 16.949], [1.638, 0.389, 20.723], [-0.111, 1.504, 21.016], [1.639, 4.168, 22.119], [6.823, 9.557, 18.312], [5.143, 8.167, 20.527], [6.529, 2.731, 14.119], [-0.051, 5.059, 13.213], [8.62, 9.341, 16.455], [7.706, 9.264, 10.784], [1.847, 7.24, 16.86], [0.161, 9.216, 14.024], [8.763, 6.726, 17.033], [8.367, 7.704, 15.779], [2.883, 5.891, 17.262], [3.482, 4.339, 18.467], [9.915, 7.555, 14.863]]}, "run_times": ["melt and quench of 2 cells with the learned potential PET-MAD, 64 runs (155 atoms): 1,816 to 5,618 s each on 4 vCPUs (AMD EPYC, Intel Xeon).", "r²SCAN relaxation, 128 runs (155 atoms): 90 to 798 s each on 16 vCPUs (AMD EPYC, Intel Xeon).", "HSE06 single point, 4 runs (155 atoms): 434 to 780 s each on 16 vCPUs (AMD EPYC)."]}